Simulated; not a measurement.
{"material": "PdS₂ on PdSe₂", "family": "stacked monolayers of transition-metal dichalcogenides", "design": {"first": "PdSe2", "second": "PdS2"}, "method": "VASP, version 6.6.1. Each free sheet is relaxed in r²SCAN+rVV10 within its structure type, after a rough relaxation in PBEsol. Its band edges against the vacuum are HSE06's, plus the shift that spin–orbit coupling gives them in r²SCAN. A common cell of the two, strained by up to about 3% and relaxed in r²SCAN+rVV10, gives the binding energy, the spacing, and the dipole that joining makes, which is added to the free sheets' offsets.", "check_against_measurements": {"summary": "Five measured barriers for electrons, all between dichalcogenides of Mo, W or Pt, were missed by 0.07 eV on average, and the difference between two that share a sheet by 0.13 eV, against 0.29 for predicting no change. Three are differences of excitons' energies that neglect their binding, so are probably too small (Baranowski 2017, Catanzaro 2023, Zhao 2024), one is converted from a valence offset (Li 2021, with Goryca 2019's gaps), and the only one from tunnelling spectra was missed by 0.26 eV (Zhang 2025). No polar sheet, no sheet of Zr, Hf or Pd, and no gap or binding energy was checked.", "properties": {"barrier for electrons": {"bar": "missed, with only five measured junctions and four independent changes, where it asks for six of each (their error in a change was 0.13 eV, against 0.29 for predicting none)", "least_change_taken_as_resolved": "0.3 eV"}}, "failed": {"barrier for holes": "an error in a change of 1.12 eV, against a bar of 0.35 and 1.07 for predicting no change, mostly through three doubtful measurements among nine"}}, "no_result": "The stack's relaxation did not settle.", "run_times": ["r²SCAN+rVV10 relaxation of a free sheet in VASP, on 6×6 k-points, 2 runs (6 atoms): 737 to 1,271 s each on 16 vCPUs (Intel Xeon).", "r²SCAN and HSE06 bands of a free sheet in VASP, on 8×8 k-points (6 atoms): 266 s on 16 vCPUs (AMD EPYC).", "r²SCAN bands of a free sheet with spin–orbit coupling in VASP, on 16×16 k-points (6 atoms): 505 s on 16 vCPUs (AMD EPYC).", "r²SCAN and HSE06 bands of a free sheet in VASP, on 10×8 k-points (6 atoms): 448 s on 16 vCPUs (Intel Xeon).", "r²SCAN bands of a free sheet with spin–orbit coupling in VASP, on 20×16 k-points (6 atoms): 824 s on 16 vCPUs (Intel Xeon).", "r²SCAN+rVV10 search for the stack's spacing in VASP, on 2×2 k-points (114 atoms): 2,956 s on 60 vCPUs (Intel Xeon).", "r²SCAN+rVV10 relaxation of the stack in VASP, on 2×2 k-points, 5 runs (114 atoms): 2,084 to 4,167 s each on 60 vCPUs (AMD EPYC, Intel Xeon)."]}